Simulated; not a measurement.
{"formula": "RbScGeTe3", "space_group": "P2_1/m", "property": "band gap", "method": {"name": "HSE06, without phonons or spin–orbit coupling, but for the values that name the coupling", "program": "dft", "known_error": "In our tests on 150 semiconductors to which it gave 1 to 4 eV, HSE06 missed the measured gap by 0.3 eV on average, and was up to about 1 eV too narrow in ionic ones."}, "notes": ["HSE06's band edges were sought on its k-mesh, at points where the ground state's bands lie at or near their edges, and where its own levels pointed to a narrower gap. So a place that symmetry doesn't fix is usually taken from those bands, and is only rough.", "The change that spin–orbit coupling makes to the gap is from HSE06 made self-consistent with it.", "In our tests on 16 gaps under 4 eV, HSE06 with the coupling was 0.2 eV narrower than measured on average, and it can be 1 eV narrower in an ionic crystal.", "Coordinates of k are in the reciprocal axes of the conventional cell."], "structure": {"cell": {"a": 9.21, "b": 4.16, "c": 11.473, "beta": 111.98}, "sites": [["Rb", "2e", 0.2248, 0.25, 0.2762], ["Sc", "2e", 0.6287, 0.25, 0.1564], ["Ge", "2e", 0.1179, 0.25, 0.5509], ["Te", "2e", 0.1264, 0.25, 0.785], ["Te", "2e", 0.6081, 0.25, 0.8985], ["Te", "2e", 0.667, 0.25, 0.426]], "relaxed_in": "r²SCAN+rVV10", "starting_structure": "a calculated one from the Alexandria database"}, "values": {"band_gap_eV": 1.21, "gap_type": "indirect", "valence_top_at": "near k = (0.46, 0.07, −0.46)", "conduction_bottom_at": "zone-boundary point k = (0, 0, 0.5)", "least_direct_gap_eV": 1.26, "least_direct_gap_at": "Γ", "band_gap_with_spin_orbit_eV": 1.06, "gap_type_with_spin_orbit": "indirect, but nearly direct", "least_direct_gap_with_spin_orbit_eV": 1.07}, "ground_state": {"method": "r²SCAN+rVV10", "program": "dft", "energy_above_hull_meV_per_atom": 0, "band_gap_eV": 0.93, "band_gap_with_spin_orbit_eV": 0.77, "magnetic_order": "none"}, "run_times": {"this_property": ["HSE06 single point with band energies (12 atoms, 48 k-points, bands at 6 k-points): 55 s on 32 vCPUs (Intel Xeon).", "HSE06 single point with band energies (12 atoms, 12 k-points, bands at 3 k-points): 17 s on 16 vCPUs (Intel Xeon).", "HSE06+SOC single point with band energies (12 atoms, 12 k-points, bands at 3 k-points): 86 s on 32 vCPUs (Intel Xeon).", "Together these used 80 vCPU-minutes."]}}